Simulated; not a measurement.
{"series": "Wet etching by water, with 3 further water molecules: Si–OSiH₃, with OH or NH₂ on the centre", "what_changes": "the number of NH₂ groups on the centre", "about": "These values are gathered from the members' own records, and the series may have further members that aren't given here. A pair of members is compared in the methods that have both. The methods disagree on it if two put it in opposite orders, each by more than any stated margin, and it's otherwise too close to tell if one is within that margin. Signs are counted likewise. A percentage is null where the mean size is within the margin. Agreement between methods doesn't show that they're right.", "quantities": [{"quantity": "the free-energy barrier at 25 °C, in kJ/mol, as the largest rise from the separate reactants, their complex or an intermediate", "methods_and_checks": ["Each cluster is a free molecule, whose name gives the bond that breaks after a dash, or as atoms 1 and 2 of its SMILES, and one step's rate isn't a film's etch rate. The functionals' values are def2-TZVPD single points by PySCF 2.15.1, in SMD water unless another continuum is named, on B3LYP-D4's structures, which a learned potential proposed, and with B3LYP-D4's vibrations. Any CCSD(T) is Psi4 1.11's DLPNO, with MP2's correction to the basis limit and ωB97M-V's solvation. The separate reactants are the cluster alone, and the etchant with its waters, each at 1 mol/L but for water, which is pure. Every method's barrier is along the path whose top is the lowest found by ωB97M-V, though it may start from a minimum beside that path, and every method's highest free energy is on that same path, which needn't be the lowest by the other methods. These calculations missed their check against measurements. ωB97M-V's barriers are 13 kJ/mol (17%) off on average for molecules in water, and order 49 of 53 clearly different pairs rightly, but its differences are about as far off as the measured ones are large. Against films' etch rates it's 27 kJ/mol (30%) off for Si, Ge and their compounds, and 44 (54%) too low for metals' oxides. It orders only 24 of 35 clear pairs of films rightly, and wrongly makes nitride faster than silica in dilute HF, and Ge slower than Si in H₂O₂."]}, {"quantity": "the path's highest free energy above the separate reactants at 25 °C, in kJ/mol", "methods_and_checks": ["Each cluster is a free molecule, whose name gives the bond that breaks after a dash, or as atoms 1 and 2 of its SMILES, and one step's rate isn't a film's etch rate. The functionals' values are def2-TZVPD single points by PySCF 2.15.1, in SMD water unless another continuum is named, on B3LYP-D4's structures, which a learned potential proposed, and with B3LYP-D4's vibrations. Any CCSD(T) is Psi4 1.11's DLPNO, with MP2's correction to the basis limit and ωB97M-V's solvation. The separate reactants are the cluster alone, and the etchant with its waters, each at 1 mol/L but for water, which is pure. Every method's barrier is along the path whose top is the lowest found by ωB97M-V, though it may start from a minimum beside that path, and every method's highest free energy is on that same path, which needn't be the lowest by the other methods. These calculations missed their check against measurements. ωB97M-V's barriers are 13 kJ/mol (17%) off on average for molecules in water, and order 49 of 53 clearly different pairs rightly, but its differences are about as far off as the measured ones are large. Against films' etch rates it's 27 kJ/mol (30%) off for Si, Ge and their compounds, and 44 (54%) too low for metals' oxides. It orders only 24 of 35 clear pairs of films rightly, and wrongly makes nitride faster than silica in dilute HF, and Ge slower than Si in H₂O₂."], "members": [{"member": "Si(OH)₃–OSiH₃", "ωB97M-V": 85.5, "PBE0-D3(BJ)": 79.7, "r²SCAN-D4": 72.7, "LC-ωPBE-D3(BJ)": 84.4, "CCSD(T)": 95.3, "ωB97M-V in C-PCM": 92.6}, {"member": "Si(NH₂)(OH)₂–OSiH₃", "ωB97M-V": 59.7, "PBE0-D3(BJ)": 55.3, "r²SCAN-D4": 44.1, "LC-ωPBE-D3(BJ)": 59.3, "CCSD(T)": 67.6, "ωB97M-V in C-PCM": 64.8}, {"member": "Si(NH₂)₂(OH)–OSiH₃", "ωB97M-V": 62.8, "PBE0-D3(BJ)": 52.6, "r²SCAN-D4": 42.4, "LC-ωPBE-D3(BJ)": 55.5, "CCSD(T)": 70.8, "ωB97M-V in C-PCM": 71.6}, {"member": "Si(NH₂)₃–OSiH₃", "ωB97M-V": 72.2, "PBE0-D3(BJ)": 64.0, "r²SCAN-D4": 56.4, "LC-ωPBE-D3(BJ)": 65.8, "CCSD(T)": 79.8, "ωB97M-V in C-PCM": 80.9}], "agreement": {"margin": 4.0, "all methods": {"on_each_member's_sign": {"agree": 4, "disagree": 0}, "on_each_pair's_order": {"agree": 5, "disagree": 0, "too_close_to_tell": 1}}, "PBE0-D3(BJ) against ωB97M-V": {"on_each_member's_sign": {"agree": 4, "disagree": 0}, "on_each_pair's_order": {"agree": 5, "disagree": 0, "too_close_to_tell": 1}, "mean_difference": -7.15, "mean_absolute_difference_as_percent_of_the_mean_size": 10.2, "mean_absolute_difference_in_changes_between_members_as_percent_of_their_mean_size": 22.8}, "r²SCAN-D4 against ωB97M-V": {"on_each_member's_sign": {"agree": 4, "disagree": 0}, "on_each_pair's_order": {"agree": 5, "disagree": 0, "too_close_to_tell": 1}, "mean_difference": -16.1, "mean_absolute_difference_as_percent_of_the_mean_size": 23.1, "mean_absolute_difference_in_changes_between_members_as_percent_of_their_mean_size": 26.5}, "LC-ωPBE-D3(BJ) against ωB97M-V": {"on_each_member's_sign": {"agree": 4, "disagree": 0}, "on_each_pair's_order": {"agree": 5, "disagree": 0, "too_close_to_tell": 1}, "mean_difference": -3.8, "mean_absolute_difference_as_percent_of_the_mean_size": 5.4, "mean_absolute_difference_in_changes_between_members_as_percent_of_their_mean_size": 30.0}, "CCSD(T) against ωB97M-V": {"on_each_member's_sign": {"agree": 4, "disagree": 0}, "on_each_pair's_order": {"agree": 5, "disagree": 0, "too_close_to_tell": 1}, "mean_difference": 8.32, "mean_absolute_difference_as_percent_of_the_mean_size": 11.9, "mean_absolute_difference_in_changes_between_members_as_percent_of_their_mean_size": 7.7}, "ωB97M-V in C-PCM against ωB97M-V": {"on_each_member's_sign": {"agree": 4, "disagree": 0}, "on_each_pair's_order": {"agree": 5, "disagree": 0, "too_close_to_tell": 1}, "mean_difference": 7.42, "mean_absolute_difference_as_percent_of_the_mean_size": 10.6, "mean_absolute_difference_in_changes_between_members_as_percent_of_their_mean_size": 14.6}}}, {"quantity": "the free energy of the whole reaction with the neutral reagent, between separate molecules with no explicit water at 25 °C, in kJ/mol", "methods_and_checks": ["Each cluster is a free molecule, whose name gives the bond that breaks after a dash, or as atoms 1 and 2 of its SMILES, and one step's rate isn't a film's etch rate. The functionals' values are def2-TZVPD single points by PySCF 2.15.1, in SMD water unless another continuum is named, on B3LYP-D4's structures, which a learned potential proposed, and with B3LYP-D4's vibrations. Any CCSD(T) is Psi4 1.11's DLPNO, with MP2's correction to the basis limit and ωB97M-V's solvation. The separate reactants are the cluster alone, and the etchant with its waters, each at 1 mol/L but for water, which is pure.", "Against eight measured equilibria, ωB97M-V's net reactions are 28 kJ/mol (109%) too favourable for the four in which HF replaces a borate's OH, and 6 (47%) off on average for the rest."], "members": [{"member": "Si(OH)₃–OSiH₃", "ωB97M-V": 4.7, "PBE0-D3(BJ)": 5.0, "r²SCAN-D4": 3.9, "LC-ωPBE-D3(BJ)": 6.6, "CCSD(T)": 7.1, "ωB97M-V in C-PCM": 5.4}, {"member": "Si(NH₂)(OH)₂–OSiH₃", "ωB97M-V": 5.2, "PBE0-D3(BJ)": 5.5, "r²SCAN-D4": 4.6, "LC-ωPBE-D3(BJ)": 6.9, "CCSD(T)": 7.3, "ωB97M-V in C-PCM": 5.9}, {"member": "Si(NH₂)₂(OH)–OSiH₃", "ωB97M-V": 6.2, "PBE0-D3(BJ)": 7.1, "r²SCAN-D4": 6.1, "LC-ωPBE-D3(BJ)": 8.2, "CCSD(T)": 8.4, "ωB97M-V in C-PCM": 6.8}, {"member": "Si(NH₂)₃–OSiH₃", "ωB97M-V": 6.8, "PBE0-D3(BJ)": 7.5, "r²SCAN-D4": 6.6, "LC-ωPBE-D3(BJ)": 8.8, "CCSD(T)": 8.6, "ωB97M-V in C-PCM": 7.3}], "agreement": {"margin": 4.0, "all methods": {"on_each_member's_sign": {"agree": 3, "disagree": 0, "too_close_to_tell": 1}, "on_each_pair's_order": {"agree": 0, "disagree": 0, "too_close_to_tell": 6}}, "PBE0-D3(BJ) against ωB97M-V": {"on_each_member's_sign": {"agree": 4, "disagree": 0}, "on_each_pair's_order": {"agree": 0, "disagree": 0, "too_close_to_tell": 6}, "mean_difference": 0.55, "mean_absolute_difference_as_percent_of_the_mean_size": 9.6, "mean_absolute_difference_in_changes_between_members_as_percent_of_their_mean_size": null}, "r²SCAN-D4 against ωB97M-V": {"on_each_member's_sign": {"agree": 3, "disagree": 0, "too_close_to_tell": 1}, "on_each_pair's_order": {"agree": 0, "disagree": 0, "too_close_to_tell": 6}, "mean_difference": -0.425, "mean_absolute_difference_as_percent_of_the_mean_size": 7.4, "mean_absolute_difference_in_changes_between_members_as_percent_of_their_mean_size": null}, "LC-ωPBE-D3(BJ) against ωB97M-V": {"on_each_member's_sign": {"agree": 4, "disagree": 0}, "on_each_pair's_order": {"agree": 0, "disagree": 0, "too_close_to_tell": 6}, "mean_difference": 1.9, "mean_absolute_difference_as_percent_of_the_mean_size": 33.2, "mean_absolute_difference_in_changes_between_members_as_percent_of_their_mean_size": null}, "CCSD(T) against ωB97M-V": {"on_each_member's_sign": {"agree": 4, "disagree": 0}, "on_each_pair's_order": {"agree": 0, "disagree": 0, "too_close_to_tell": 6}, "mean_difference": 2.12, "mean_absolute_difference_as_percent_of_the_mean_size": 37.1, "mean_absolute_difference_in_changes_between_members_as_percent_of_their_mean_size": null}, "ωB97M-V in C-PCM against ωB97M-V": {"on_each_member's_sign": {"agree": 4, "disagree": 0}, "on_each_pair's_order": {"agree": 0, "disagree": 0, "too_close_to_tell": 6}, "mean_difference": 0.625, "mean_absolute_difference_as_percent_of_the_mean_size": 10.9, "mean_absolute_difference_in_changes_between_members_as_percent_of_their_mean_size": null}}}]}